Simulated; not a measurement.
{"formula": "Sc6RuPt5", "space_group": "Cmmm", "property": "Mössbauer parameters", "of": {"nucleus": "99Ru"}, "method": {"name": "r²SCAN", "program": "dft", "known_error": "In our tests its isomer shifts missed 11 measured ones by 0.06 mm/s on average, of a range of 1.9."}, "notes": ["The parameters are for atoms at rest. Velocities are for the γ ray of 89.4 keV.", "The isomer shift is against Ru metal, from the density at the nucleus by a straight line that is fitted to the measured shifts of 11 sites. Four of those are complex ions, which we calculated in salts of our own choice. We haven't compared this nucleus's calculated couplings with measured ones.", "Spin–orbit coupling is left out, which can move the gradients at and beside Pt. In our tests it moved some heavy elements' by next to nothing, and Bi's in Bi₂Se₃ by over half."], "caution": "Some of these results are doubtful; see the notes after them.", "values": {"sites": {"Ru": {"isomer_shift_mm_per_s": -0.14, "quadrupole_coupling_mm_per_s": null}}}, "structure": {"cell": {"a": 4.627, "b": 13.889, "c": 6.51}, "sites": [["Sc", "4k", 0, 0, 0.2482], ["Sc", "8n", 0, 0.3347, 0.2481], ["Ru", "2b", 0.5, 0, 0], ["Pt", "2c", 0.5, 0, 0.5], ["Pt", "4i", 0, 0.1627, 0], ["Pt", "4j", 0, 0.1692, 0.5]], "relaxed_in": "r²SCAN", "starting_structure": "a calculated one from the Alexandria database"}, "ground_state": {"method": "r²SCAN", "program": "dft", "energy_above_hull_meV_per_atom": 20, "magnetic_order": "none"}, "notes_on_the_results": {"notes": ["At Ru the quadrupole coupling comes out as 0.06 mm/s in size. That isn't given as a value, since a coarser mesh of k-points changes it by 0.06 mm/s."]}, "run_times": {"this_property": ["r²SCAN single point with electric field gradients, 2 runs (12 atoms): 10 s (432 k-points) and 15 s (900 k-points) on 16 vCPUs (AMD EPYC)."]}}